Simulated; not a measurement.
{"formula": "Au6Zn3Ga", "space_group": "P2_1/m", "property": "Mössbauer parameters", "of": {"nucleus": "197Au"}, "method": {"name": "r²SCAN", "program": "dft", "known_error": "Those of linear gold(I) were 11 to 38% too small, and those of square-planar gold(III) up to 1.9 mm/s off, most of all where the measured one is near zero."}, "notes": ["Spin–orbit coupling is left out, which can move the gradients at and beside Au. In our tests it moved some heavy elements' by next to nothing, and Bi's in Bi₂Se₃ by over half.", "Where the asymmetry is near 1, the signs and Vzz's axis say little."], "caution": "Some of these results are doubtful; see the notes after them.", "values": {"sites": {"Au1": {"isomer_shift_mm_per_s": null, "quadrupole_splitting_mm_per_s": 0.66, "Vzz_1e21_V_per_m2": 6.17, "asymmetry": 0.1, "Vzz_axis": "along a (towards a neighbouring Au)"}, "Au2": {"isomer_shift_mm_per_s": null, "quadrupole_splitting_mm_per_s": -0.97, "Vzz_1e21_V_per_m2": -8.19, "asymmetry": 0.85, "Vzz_axis": "at 69° to its shortest bond (to Ga)"}, "Au3": {"isomer_shift_mm_per_s": null, "quadrupole_splitting_mm_per_s": 1.1, "Vzz_1e21_V_per_m2": 10.4, "asymmetry": 0.02, "Vzz_axis": "towards a neighbouring Au"}, "Au4": {"isomer_shift_mm_per_s": null, "quadrupole_splitting_mm_per_s": -1.06, "Vzz_1e21_V_per_m2": -9.32, "asymmetry": 0.65, "Vzz_axis": "along c"}, "Au5": {"isomer_shift_mm_per_s": null, "quadrupole_splitting_mm_per_s": 0.58, "Vzz_1e21_V_per_m2": 5.44, "asymmetry": 0.18, "Vzz_axis": "at 39° to its shortest bond (to Ga)"}, "Au6": {"isomer_shift_mm_per_s": null, "quadrupole_splitting_mm_per_s": 1.31, "Vzz_1e21_V_per_m2": 12.4, "asymmetry": 0.05, "Vzz_axis": "at 31° to its shortest bond (to Zn)"}}}, "structure": {"cell": {"a": 7.969, "b": 4.492, "c": 9.902, "beta": 109.8}, "sites": [["Au", "2e", -0.0236, 0.25, 0.4098], ["Au", "2e", 0.2161, 0.25, 0.04], ["Au", "2e", 0.3063, 0.25, 0.3491], ["Au", "2e", 0.4599, 0.25, 0.6447], ["Au", "2e", 0.6113, 0.25, 0.1876], ["Au", "2e", 0.8892, 0.25, 0.8045], ["Zn", "2e", 0.17, 0.25, 0.7179], ["Zn", "2e", 0.7063, 0.25, 0.5032], ["Zn", "2e", 0.9233, 0.25, 0.1237], ["Ga", "2e", 0.587, 0.25, 0.9192]], "relaxed_in": "r²SCAN", "starting_structure": "a calculated one from the Alexandria database"}, "ground_state": {"method": "r²SCAN", "program": "dft", "energy_above_hull_meV_per_atom": 43, "magnetic_order": "none"}, "notes_on_the_results": {"notes": ["The parameters are for atoms at rest. Velocities are for the γ ray of 77.3 keV. The splitting has the sign of eQVzz, for the ground level's tabulated quadrupole moment Q of +547 mb (Stone, IAEA, INDC(NDS)-0833, 2021). A site's number counts its element's sites in the structure's order.", "At Au1 the isomer shift comes out as +2.24 mm/s.", "At Au1, a coarser mesh of k-points changes the quadrupole splitting by 0.07 mm/s.", "At Au2 the isomer shift comes out as +1.91 mm/s.", "At Au2, a coarser mesh of k-points changes the quadrupole splitting by 0.05 mm/s.", "At Au3 the isomer shift comes out as +0.92 mm/s.", "At Au4 the isomer shift comes out as +1.78 mm/s.", "At Au5 the isomer shift comes out as +1.92 mm/s.", "At Au5, a coarser mesh of k-points changes the quadrupole splitting by 0.07 mm/s.", "At Au6 the isomer shift comes out as +1.29 mm/s.", "By Löwdin's projections in the DFT code, Au3's d orbitals hold 9.77 electrons, and dxy + dx²−y² − (dxz + dyz)/2 − dz² is −0.02, with z along the axis of Vzz; Au4's d orbitals hold 9.74 electrons, and dxy + dx²−y² − (dxz + dyz)/2 − dz² is +0.05, with z along the axis of Vzz; Au6's d orbitals hold 9.77 electrons, and dxy + dx²−y² − (dxz + dyz)/2 − dz² is −0.01, with z along the axis of Vzz. These counts move charge from anions to cations, so they compare only between sites with like neighbours, and to about 0.03 electron. A positive imbalance makes Vzz more positive, but uneven p orbitals, which aren't counted, often outweigh it.", "The isomer shift is against a source in Pt, from the density at the nucleus by a straight line that is fitted to the measured shifts of 12 sites. It misses those by nearly a fifth of their range, so the shift isn't given as a value."]}, "run_times": {"this_property": ["r²SCAN single point with electric field gradients (20 atoms, 576 k-points): 2.5 min on 16 vCPUs (Intel Xeon).", "r²SCAN single point with electric field gradients on a coarser k-mesh as a check (20 atoms, 280 k-points): 43 s on 16 vCPUs (Intel Xeon).", "r²SCAN single point (20 atoms, 280 k-points): 74 s on 16 vCPUs (Intel Xeon).", "Together these used 71 vCPU-minutes."]}}